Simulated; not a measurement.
{"property": "capture of carriers at a defect's level", "host": "bixbyite In₂O₃", "formula": "In2O3", "space_group": "Ia-3", "defect": "Ga on a site of In next to an interstitial O", "symbol": "Ga_In–O_i", "level": "(+1/0)", "lies_on": "site 2 of In's 2 kinds (6 O at a mean 2.19 Å in the crystal)", "series": ["Capture at the levels of Ga_In–O_i in bixbyite In₂O₃", "Capture at the (+1/0) level of Ga_In in bixbyite In₂O₃, alone and with a neighbouring defect", "Capture at the (+1/0) level of O_i in bixbyite In₂O₃, alone and with a neighbouring defect"], "method": "Every value is calculated by DFT, and not measured, in our plane-wave PAW DFT code. Each is under its method's name: the screened hybrid HSE06; DD-r²SCAN, which is r²SCAN with a share of 1/ε∞ = 0.232 of unscreened exact exchange; the middle-range hybrid HISS; or plain r²SCAN, whose gap is too narrow. The cell has 160 sites, on r²SCAN's lattice, with one mean-value k-point and smooth cutoffs centred on 510 eV (HSE06 and HISS) and 540 eV (DD-r²SCAN and r²SCAN). Each charge's start came from a search of many sites, shapes and spins in r²SCAN and HSE06, on an earlier build. HSE06 relaxed those starts. To find two states that a downhill path joins, one charge's structure is then given the other charge and relaxed. Each method relaxed both states at those spins, and followed each along the line through the minima, with closed shells kept unpolarised. Lower electronic states were searched for at both minima's structures, and not at the other points. The points take a looser SCF tolerance than the default, which moved a test's energy by under 0.2 meV. Where the carrier leaves its orbital on the defect, the difference of the two curves is extended as a straight line. Levels have Kumagai and Oba's correction (Phys. Rev. B 89, 195205), and count from that method's own band edges. The ions beyond the cell are added, as a second vibration that a point charge displaces, to the relaxation energies, Huang–Rhys factors, light, barriers and cross-sections. Cross-sections follow Alkauskas, Yan and Van de Walle (Phys. Rev. B 90, 075202), on each method's anharmonic curves. All take HSE06's electron–phonon coupling with the bands within 26 meV of the edge, uncorrected for the cell's charge, and a point charge's Sommerfeld factor at HSE06's harmonic mean mass. That analysis is by our own code. There is no spin–orbit coupling, dispersion term, vibrational entropy or narrowing of the gap by vibrations.", "lab_check": {"result": "This kind missed most of the marks that were set before it was compared with measurements. Only its levels passed. The figures are HSE06's, mostly for Si, Ge and GaN, and no gate oxide or silicon nitride was checked.", "levels": "Passed in HSE06 and DD-r²SCAN, and missed in the other two. 55 of 57 were found, and missed by 0.13 eV on average (10% of the gap), and by up to 0.67. DD-r²SCAN's missed by 0.13, HISS's by 0.18 and r²SCAN's by 0.28. Differences within a host missed by 0.14 eV, which is 90% of their mean size, though those over 0.2 eV had the right sign in 93% of pairs. The only three in oxides (Ga₂O₃ and ZnO) were all about 0.4 eV too shallow (34 to 71% of their depth). HSE06's gaps of GaN and AlN are 8% too narrow, and the other hybrids' 5 to 16% too wide. Oxides' gaps may be further off.", "relaxation_energies": "Missed. 20 were too large by 0.17 eV on average (53% of the measured mean), as an offset and not a factor, and the other hybrids' were larger still. In GaN about 0.07 eV of that comes from how the measured ones are defined. Changes within a host were good to 28%, and those over 0.1 eV had the right sign in 96% of pairs. Ten phonon energies were 37% too low, largely as they leave out the ions beyond the cell.", "light": "Missed. All 16 energies were too low, by 0.45 eV on average (17%; DD-r²SCAN's missed by 12% and HISS's by 11%) and by up to 1.3 in ZnO, though changes over 0.2 eV within a host all had the right sign. Ten widths in GaN were within 11% on average, but their order was unreliable.", "cross_sections": "Missed badly. 30 of 44 got a value. The 16 that release under three times their relaxation energy were off by a median factor of 10, and by up to 10⁵. The other 14 were off by a median factor of about 6,000, and by up to 10¹⁰ or more, nearly all too low, as were all 7 at attractive centres.", "barriers": "Missed. The cross-sections' own had a value for only 11, which missed by 0.02 eV on average, or as much as their size. Of the 16 classical barriers on the curves, 8 were under 0.1 eV, and the rest were 0.12 to 2.3 eV. So a high barrier or a small cross-section here doesn't show that the real capture is slow."}, "known_error": "A random sample, of 69 levels of 25 defects, was repeated in HSE06 in a cell about twice as large, at one k-point. In gaps over 2 eV the levels moved by 0.3% of the gap on average, the relaxation energies by 1.5% of their mean and the barriers by 5% of theirs. In narrower gaps those were 1.3%, 7% and 27%, the last mostly in a few cases. Cross-sections typically moved under twofold, but at worst by over 10⁵ (in Ge). By the later, fuller set of those repeats, about one in nine distances between the minima, and one in seven Huang–Rhys factors, moved by 10% or more. Searching 26 crossings in all coordinates changed their barriers by about 20% of their mean, and lowered 5 by over 0.1 eV. In a small cell, VASP's HSE06 repeated 172 sums of the two relaxation energies to 0.3% of their mean in the wider gaps, and to 0.5% in the narrower. In one more it ended in another electronic state, and was 55% higher. A barrier that rests on an extended curve is rough. Searching 61 defects again, with three times the random moves, found a lower state at 7 of their 183 stable charges (4%).", "definitions": "Q is the mass-weighted distance along the straight line from the higher charge's minimum (x = 0) to the lower's (x = 1). A charge's relaxation energy is its energy at the other's structure above its own minimum. Its phonon energy is from the cell's curvature along Q about that minimum, and its Huang–Rhys factor counts the phonons in its relaxation. A barrier on the curves is the least classical energy at which the two states meet, with the carrier at its band's edge. Tunnelling or a crossing off the line can make a real activation energy far lower, and a repulsive centre's field adds to it. Marcus's is (released − λ)²/4λ, for the mean relaxation energy λ, where the two are within twofold. A capture is inverted if it releases more than the final charge's relaxation energy. Light's energies are vertical ones, between the level and that band's edge. They're given where they lie in the gap and both charges keep the carrier on the defect, and don't show that it glows. A width is at half height, for a Gaussian. It takes one vibration along the line for all those in the cell, and so is narrower than they would give wherever soft and stiff ones both take part. A cross-section is for direct capture by many phonons alone, into one final structure, and is the coefficient over √(3kT/m), with the density-of-states mass. It leaves out capture through excited or hydrogen-like states, other vibrations, Auger capture and light, so a real one can be far larger. The carrier is taken to be in its band, though many oxides trap holes by themselves. A host's atom between the sites, with an empty site beside it, has sometimes just swung aside by about 1 Å, with its bonds whole. A small v is a vacancy.", "notes_with_values_in_HSE06_unless_they_name_another_method": ["In this host HSE06 traps a hole with no defect, about 0.12 eV from its band's edge. So a defect binds one only by as much as its level is deeper than that."], "band_gap_eV": {"HSE06": 2.6, "DD-r²SCAN": 3.52, "HISS": 3.55, "r²SCAN": 1.67}, "level_above_valence_band_eV": {"HSE06": 1.12, "DD-r²SCAN": 1.56, "HISS": 1.54, "r²SCAN": 0.41}, "distance_between_the_minima_u½Å": {"HSE06": 2.77, "DD-r²SCAN": 2.77, "HISS": 2.89, "r²SCAN": 2.39}, "longest_move_of_an_atom_Å": {"HSE06": 0.25, "DD-r²SCAN": 0.24, "HISS": 0.26, "r²SCAN": 0.18}, "part_of_each_relaxation_energy_from_ions_beyond_the_cell_eV": 0.22, "states": [{"charge": 1, "net_spin_μB": 1, "structure_in_HSE06": "One O lies between the sites, with 1 O at 1.31 Å, 1 Ga at 2.01 Å and 1 In at 2.43 Å. One Ga lies 0.36 Å from a 6-fold site of In, with 6 O at 1.90 to 2.22 Å. Those two atoms are 2.01 Å apart.", "relaxation_is_a_rough_one_from_an_extended_curve_in": "r²SCAN", "relaxation_energy_eV": {"HSE06": 1.15, "DD-r²SCAN": 1.26, "HISS": 1.43, "r²SCAN": 0.82}, "phonon_energy_meV": {"HSE06": 34, "DD-r²SCAN": 36, "HISS": 36, "r²SCAN": 31}, "Huang_Rhys_factor": {"HSE06": 30.0, "DD-r²SCAN": 32.0, "HISS": 37.0, "r²SCAN": 22.0}}, {"charge": 0, "net_spin_μB": 0, "structure_in_HSE06": "One O lies between the sites, with 1 O at 1.45 Å, 1 Ga at 1.91 Å and 1 In at 2.27 Å. One Ga lies on a 6-fold site of In, with 6 O at 1.91 to 2.26 Å. Those two atoms are 1.91 Å apart.", "relaxation_energy_eV": {"HSE06": 1.48, "DD-r²SCAN": 1.54, "HISS": 1.64, "r²SCAN": 1.16}, "phonon_energy_meV": {"HSE06": 38, "DD-r²SCAN": 39, "HISS": 39, "r²SCAN": 37}, "Huang_Rhys_factor": {"HSE06": 36.0, "DD-r²SCAN": 37.0, "HISS": 39.0, "r²SCAN": 28.0}}], "electron_capture": {"reaction": "Ga_In–O_i(+1) + e⁻ → Ga_In–O_i(0)", "centre": "attractive", "energy_released_eV": {"HSE06": 1.48, "DD-r²SCAN": 1.96, "HISS": 2.01, "r²SCAN": 1.26}, "barrier_on_the_curves_eV": {"HSE06": 0.0, "DD-r²SCAN": 0.03, "HISS": 0.02, "r²SCAN": 0.0}, "Marcus's_barrier_eV": {"HSE06": 0.01, "DD-r²SCAN": 0.06, "HISS": 0.04, "r²SCAN": 0.02}, "emitted_light_eV": {"DD-r²SCAN": 0.42, "HISS": 0.36, "r²SCAN": 0.1}, "absorbed_light_that_frees_the_carrier_eV": {"DD-r²SCAN": 3.23, "HISS": 3.44}, "doubts_on_the_cross_section": "An attractive centre often captures much faster through its hydrogen-like states.", "direct_multiphonon_cross_section_at_300_K_cm²": {"HSE06": 2.1e-15, "DD-r²SCAN": 1.1e-15, "HISS": 1.4e-15, "r²SCAN": 1.6e-15}, "its_range_among_the_hybrids_in_decades": 0.3, "in_HSE06": {"coupling_eV_per_u½Å": 0.006, "coupling_taken_at": "Ga_In–O_i(0)", "Sommerfeld_factor_at_300_K": 7.3, "coefficient_at_300_K_cm³_per_s": 5.1e-08, "cross_section_cm²": {"150 K": 4.9e-15, "450 K": 1.2e-15}, "its_activation_energy_near_300_K_eV": -0.03}}, "hole_capture": {"reaction": "Ga_In–O_i(0) + h⁺ → Ga_In–O_i(+1)", "centre": "neutral", "energy_released_eV": {"HSE06": 1.12, "DD-r²SCAN": 1.56, "HISS": 1.54, "r²SCAN": 0.41}, "barrier_rests_on_an_extended_curve_in": "DD-r²SCAN, HISS and r²SCAN", "barrier_on_the_curves_eV": {"HSE06": 0.0, "DD-r²SCAN": 0.03, "HISS": 0.0, "r²SCAN": 0.06}, "Marcus's_barrier_eV": {"HSE06": 0.01, "DD-r²SCAN": 0.0, "HISS": 0.0, "r²SCAN": 0.09}, "emitted_light_eV": {"DD-r²SCAN": 0.29, "HISS": 0.11}, "absorbed_light_that_frees_the_carrier_eV": {"HSE06": 2.6, "DD-r²SCAN": 3.1, "HISS": 3.18, "r²SCAN": 1.57}, "doubts_on_the_cross_section": "A value over 8.5e-15 cm² passes what s-wave scattering allows at 300 K, so it only shows that the capture is very fast.", "direct_multiphonon_cross_section_at_300_K_cm²": {"HSE06": 1.3e-14, "DD-r²SCAN": 6.1e-15, "HISS": 1.1e-14, "r²SCAN": 1e-15}, "its_range_among_the_hybrids_in_decades": 0.3, "in_HSE06": {"coupling_eV_per_u½Å": 0.015, "coupling_taken_at": "Ga_In–O_i(+1)", "Sommerfeld_factor_at_300_K": 1.0, "coefficient_at_300_K_cm³_per_s": 6.8e-08, "cross_section_cm²": {"150 K": 2.1e-14, "450 K": 9.3e-15}, "its_activation_energy_near_300_K_eV": -0.02}}, "agreement_between_methods": {"the_level_lies": {"in the gap's lower half": "HSE06, DD-r²SCAN, HISS and r²SCAN"}, "the_lower_barrier_on_the_curves_is": {"neither, within 0.05 eV or both too high": "HSE06, DD-r²SCAN and HISS", "the electron's": "r²SCAN"}, "the_electron's_capture_is": {"inverted": "HSE06, DD-r²SCAN, HISS and r²SCAN"}, "the_hole's_capture_is": {"not inverted": "HSE06 and r²SCAN", "inverted": "DD-r²SCAN and HISS"}, "range_of_λ_among_the_hybrids_as_percent_of_its_mean": 16}, "atoms_in_HSE06": {"orbital_that_takes_the_carrier": "By Löwdin's projections at x = 0.5 and one k-point, which can make like atoms differ, it has 52% on O1 (mostly p) and 28% on O2 (mostly p), and 1% on the half of the atoms that is furthest from the defect.", "bonds_and_near_distances_that_change_most_Å_from_+1_to_0": ["In2–O2 2.531 → 2.219", "O1–In1 2.435 → 2.271", "O1–O2 1.307 → 1.450", "In3–O2 2.238 → 2.140", "O1–Ga1 2.007 → 1.910", "In1–O9 2.107 → 2.160"], "columns": "atom | place at x = 0, in Å from the defect's middle | move to x = 1, in Å | moments at x = 0 and 1, in μB | Bader charges likewise", "nearest_atoms": ["Ga1 | 0.69 0.03 0.72 | -0.08 -0.01 -0.10 | 0.01 0.00 | 2.00 2.01", "O1 | -0.69 -0.03 -0.72 | 0.02 -0.02 -0.05 | 0.53 0.00 | -0.34 -0.70", "O2 | -1.51 0.98 -0.93 | 0.10 0.20 -0.10 | 0.36 0.00 | -0.48 -0.75", "O3 | 2.02 0.85 1.81 | -0.05 -0.03 -0.03 | 0.00 0.00 | -1.32 -1.32", "O4 | 1.61 -1.31 -0.35 | 0.01 -0.03 -0.02 | 0.00 0.00 | -1.31 -1.32", "O5 | -0.50 -1.33 1.49 | 0.00 -0.03 0.03 | 0.02 0.00 | -1.31 -1.32", "O6 | -0.62 1.34 1.76 | -0.03 -0.01 0.01 | 0.00 0.00 | -1.31 -1.31", "O7 | 1.52 1.35 -0.84 | 0.08 0.03 -0.03 | 0.02 0.00 | -1.30 -1.31", "In1 | -2.18 -0.30 -2.63 | 0.07 0.03 0.11 | 0.01 0.00 | 1.99 2.02", "O8 | -3.04 -1.31 -0.94 | -0.04 0.00 0.03 | 0.01 0.00 | -1.30 -1.30", "In2 | 0.20 2.43 -2.10 | -0.05 -0.06 0.03 | 0.01 0.00 | 1.96 1.98", "In3 | -2.05 2.50 0.62 | -0.02 -0.05 -0.06 | 0.01 0.00 | 1.98 1.98", "O9 | -3.57 -1.45 -3.73 | 0.04 0.03 0.04 | 0.00 0.00 | -1.31 -1.31"]}, "curves_in_HSE06": {"columns": "x | Q in u½Å | the cell's energy in eV above its own minimum, of Ga_In–O_i(+1) | of Ga_In–O_i(0). Brackets mark a point that the curve leaves out, as one charge's electrons are changing their state there or before it, and a dash one that wasn't obtained.", "points": ["-1.55 | -4.30 | 2.577 | –", "-1.13 | -3.13 | 1.390 | (4.333)", "-0.74 | -2.04 | 0.599 | (3.281)", "-0.36 | -1.01 | 0.146 | 2.255", "0.00 | 0.00 | 0.000 | 1.261", "0.25 | 0.69 | 0.067 | 0.721", "0.50 | 1.39 | 0.261 | 0.326", "0.75 | 2.08 | 0.562 | 0.083", "1.00 | 2.77 | 0.923 | 0.000", "1.33 | 3.68 | (1.336) | 0.149", "1.65 | 4.57 | – | 0.616", "1.96 | 5.45 | – | 1.422", "2.28 | 6.32 | – | 2.630"]}, "host_crystal": {"primitive_cell_Å": ["5.0785 5.0785 5.0785", "5.0785 -5.0785 -5.0785", "-5.0785 5.0785 -5.0785"], "supercell_matrix": [[-1, 1, 0], [-1, -1, -2], [-1, -2, -1]], "nearest_image_Å": 14.4, "means_over_directions_in_r²SCAN": {"optical_permittivity": 4.31, "static_permittivity": 10.5, "mean_longitudinal_optical_phonon_meV": 70}, "masses_of_one_band_and_valley_in_HSE06": {"electron": {"density_of_states": 0.22, "harmonic_mean": 0.22}, "hole": {"density_of_states": 5.0, "harmonic_mean": 4.4}}}, "run_times": ["HSE06 relaxation and search for lower electronic states in our DFT code, 3 runs (161 atoms): 26 to 30 s each on one H100.", "HSE06 in our DFT code: both charges' relaxations, the points of both curves, and the searches for lower electronic states (161 atoms): 192 s on one H100.", "HSE06 relaxation of the perfect supercell, and band edges in the primitive cell, in our DFT code (160 atoms): 18 s on one H200.", "HSE06 electron–phonon couplings with the band edges in our DFT code (161 atoms): 229 s on one H100.", "DD-r²SCAN in our DFT code: both charges' relaxations, the points of both curves, and the searches for lower electronic states (161 atoms): 285 s on one H100.", "DD-r²SCAN relaxation of the perfect supercell, and band edges in the primitive cell, in our DFT code (160 atoms): 17 s on one H100.", "HISS in our DFT code: both charges' relaxations, the points of both curves, and the searches for lower electronic states (161 atoms): 345 s on one H100.", "HISS relaxation of the perfect supercell, and band edges in the primitive cell, in our DFT code (160 atoms): 38 s on one H200.", "r²SCAN in our DFT code: both charges' relaxations, the points of both curves, and the searches for lower electronic states (161 atoms): 1,213 s on 32 vCPUs (AMD EPYC 9755).", "r²SCAN relaxation of the perfect supercell, and band edges in the primitive cell, in our DFT code (160 atoms): 28 s on 32 vCPUs (AMD EPYC)."]}